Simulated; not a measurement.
{"formula": "InSe", "space_group": "I4/mcm", "property": "band gap", "method": {"name": "HSE06, without phonons or spin–orbit coupling, but for the values that name the coupling", "program": "dft", "known_error": "In our tests on 27 semiconductors to which it gave under 1 eV, HSE06 missed the measured gap by 0.2 eV on average."}, "notes": ["The change that spin–orbit coupling makes to the gap is from HSE06 made self-consistent with it.", "Coordinates of k are in the reciprocal axes of the conventional cell."], "caution": "The crystal's structure or ground state is in some doubt; see the notes after the results.", "structure": {"cell": {"a": 8.034, "c": 6.779}, "sites": [["In", "4a", 0, 0, 0.25], ["In", "4b", 0, 0.5, 0.25], ["Se", "8h", 0.1754, 0.6754, 0]], "relaxed_in": "r²SCAN+rVV10", "starting_structure": "a calculated one from the Alexandria database"}, "values": {"band_gap_eV": 0.25, "gap_type": "direct", "valence_top_at": "zone-boundary point k = (1, 0, 0)", "conduction_bottom_at": "zone-boundary point k = (1, 0, 0)", "least_direct_gap_eV": 0.25, "band_gap_with_spin_orbit_eV": 0.23, "least_direct_gap_with_spin_orbit_eV": 0.23}, "measured": ["Measured on InSe (phase not stated): band gap 1.2 eV (direct, bulk).", "Measured on InSe (γ, R3m): band gap 1.25 eV (single crystal, 298 K, PL peak energy, exfoliated multilayer flake about 20 nm thick, photoluminescence).", "Measured on InSe (R3m): band gap 1.35 eV (at an unstated temperature, from exciton peaks in transmission).", "Measured on InSe (rhombohedral, R3m): smallest direct gap 1.35 eV."], "ground_state": {"method": "r²SCAN+rVV10", "program": "dft", "energy_above_hull_meV_per_atom": 98, "band_gap_eV": 0.07, "magnetic_order": "none"}, "notes_on_the_results": {"notes": ["The remaining notes are on the crystal's structure and ground state.", "The crystal lies 98 meV per atom above another structure of this formula, one from the Materials Project in space group R3m."]}, "run_times": {"this_property": ["HSE06 single point with band energies, 3 runs (8 atoms, 4×4×4 k-mesh): from 26 s (bands at 2 k-points) to 29 s (bands at 3 k-points) on 16 vCPUs (Intel Xeon), summing to 83 s.", "r²SCAN+SOC single point with band energies (8 atoms, 5×5×5 k-mesh, with a search for the band edges over many further k-points): 19 s on 16 vCPUs (Intel Xeon).", "HSE06+SOC single point (8 atoms, 4×4×4 k-mesh): 4.7 min on 16 vCPUs (Intel Xeon).", "HSE06+SOC single point with band energies, 2 runs (8 atoms, 4×4×4 k-mesh, bands at 3 k-points): 78 s to 4.6 min each on 32 vCPUs.", "r²SCAN single point, 3 runs (8 atoms): from 8 s (45 k-points) to 19 s (360 k-points) on 4 vCPUs (Intel Xeon), summing to 41 s.", "r²SCAN single point with band energies, 2 runs (8 atoms, 192 k-points): 19 s (bands at 3 k-points) and 45 s (bands at 106 k-points) on 4 vCPUs (Intel Xeon).", "Together these used 5.0 vCPU-hours."]}}